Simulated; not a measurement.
{"formula": "Mg3RhGa", "space_group": "Cmcm", "property": "relaxed structure and formation energy", "method": {"name": "r²SCAN", "program": "dft", "known_error": "On alloys and other crystals with few anions or none in our tests, it missed measured formation enthalpies by 0.05 eV per atom and volumes by 1.5% on average. Its competing phases and elements may have used any of our builds. Put on one zero, their energies agreed within 0.13 meV per atom in nine of ten, but about one magnetic run in fifty ended in another state."}, "notes": ["A learned potential took the relaxation's first steps, and DFT finished it. No distortion of lower symmetry was looked for, except any that an order of spins or orbitals brings, so the crystal may be unstable against one.", "The hull is built from a list of measured and predicted phases of these elements, in the same method. Most of those were relaxed by a learned potential and then loosely by DFT, which in a few left the potential's cell as it was.", "In our tests the cohesive energies of 22 transition metals missed by 0.4 eV per atom on average, and a compound carries its elements' errors in proportion.", "The states at the Fermi level are averaged over about 0.1 eV.", "A label such as Mg1 counts that element's sites, in the structure's order.", "The formation energy is relative to hcp Mg, fcc Rh and α-Ga.", "Our list of phases has no other structure of this formula, so none was compared."], "structure": {"cell": {"a": 4.398, "b": 9.302, "c": 8.755}, "sites": [["Mg", "4c", 0, 0.4108, 0.25], ["Mg", "8f", 0, 0.3037, 0.5881], ["Rh", "4c", 0, 0.12, 0.25], ["Ga", "4a", 0, 0, 0]], "relaxed_in": "r²SCAN", "before_relaxation": {"source": "a guess, made by putting other elements into another crystal's structure, and relaxing or resizing it with learned potentials", "space_group": "Cmcm", "cell": {"a": 4.376, "b": 9.286, "c": 8.837}, "sites": [["Mg", "4c", 0, 0.4102, 0.25], ["Mg", "8f", 0, 0.3032, 0.5891], ["Rh", "4c", 0, 0.1189, 0.25], ["Ga", "4a", 0, 0, 0]]}}, "values": {"formation_energy_eV_per_atom": -0.434, "energy_above_hull_meV_per_atom": 0, "cohesive_energy_eV_per_atom": 3.12, "band_gap_eV": 0.0, "states_at_fermi_level_per_eV_per_atom": 0.25, "unenhanced_sommerfeld_coefficient_mJ_per_K2_per_mol_of_atoms": 0.58, "density_g_per_cm3": 4.55, "volume_Å3_per_atom": 17.91, "magnetic_order": "none", "dimensions_of_bonding": 3, "is_polar": false, "nearest_neighbours_Å": {"Rh–Ga": 2.46, "Mg–Rh": 2.71}, "neighbours": {"Mg1": "3 Rh (1 at 2.71 and 2 at 2.94 Å), 8 Mg (2 at 3.01, 2 at 3.12 and 4 at 3.29 Å) and 4 Ga at 3.21 Å", "Mg2": "2 Rh at 2.71 Å, 7 Mg at 2.84 to 3.29 Å and 3 Ga (1 at 2.93 and 2 at 2.96 Å)", "Rh": "2 Ga at 2.46 Å (126° apart) and 7 Mg (5 at 2.71 and 2 at 2.94 Å)", "Ga": "2 Rh at 2.46 Å (180° apart) and 10 Mg (2 at 2.93, 4 at 2.96 and 4 at 3.21 Å) [distorted cuboctahedron]"}, "lowest_mixture_of_other_formulas": [{"formula": "Mg2RhGa", "space_group": "P6_3/mmc", "share_of_atoms": 0.682, "formation_energy_eV_per_atom": -0.492, "structure_is_from": "Alexandria"}, {"formula": "Mg44Rh7", "space_group": "F-43m", "share_of_atoms": 0.215, "formation_energy_eV_per_atom": -0.228, "structure_is_from": "the Materials Project"}, {"formula": "Mg5Ga2", "space_group": "Ibam", "share_of_atoms": 0.103, "formation_energy_eV_per_atom": -0.142, "structure_is_from": "the Materials Project"}], "energy_above_that_mixture_meV_per_atom": -35}, "notes_on_the_results": {"notes": ["The relaxed crystal is itself among the listed phases, one built by analogy with a form of Mg₃RhSn.", "No lower state came from starting with parallel or opposed spins."]}, "run_times": {"relaxation_and_ground_state": ["The learned potential PET-MAD, first guess at the structure, which DFT may not use (10 atoms): 12 s on 4 vCPUs (AMD EPYC).", "r²SCAN single point, 7 runs (10 atoms): from 9 s (180 k-points, light settings) to 25 s (180 k-points, spin-polarised, light settings) on 4 vCPUs (AMD EPYC), summing to 1.9 min.", "r²SCAN single point, 4 runs (20 atoms, spin-polarised, light settings): from 7 s (90 k-points) to 13 s (96 k-points) on 16 vCPUs (AMD EPYC), summing to 42 s.", "r²SCAN relaxation, 2 runs (10 atoms): 12 s (240 k-points, 6 steps) and 13 s (540 k-points, 4 steps) on 16 vCPUs (AMD EPYC).", "r²SCAN single point with band energies (10 atoms, 320 k-points, bands at 204 k-points): 10 s on 16 vCPUs (AMD EPYC).", "Together these used 29 vCPU-minutes."]}}